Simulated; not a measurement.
{"formula": "BiMgPaO6", "space_group": "P312", "property": "refractive index and optical absorption", "method": {"name": "r²SCAN by independent particles, moved to HSE06's gap, without excitons, local fields, phonons or spin–orbit coupling", "program": "dft", "known_error": "In our tests on 54 crystals with direct gaps over 1.2 eV, it missed the refractive index measured below the gap by 3% on average, while Abbe numbers were about a quarter too high, and absorption near the edge was often only half the measured."}, "notes": ["If p, d or f levels of Bi and Pa form a band edge, spin–orbit coupling mixes them, which can brighten a weak or forbidden transition, though not one that parity forbids, and can shrink the spread between polarisations. r²SCAN misplaces the f levels of Pa, so the transitions from or to them are unreliable.", "The onsets share the error of HSE06's gap. In our three tests on gaps that end in an empty f level, HSE06 without spin–orbit coupling lay 0 to 1.1 eV above the measured optical gap.", "Coordinates of k are in the reciprocal axes of the conventional cell.", "The remaining notes are on the crystal's structure and ground state.", "Few compounds of Pa have been made, so a missing competing phase is likelier than usual.", "Where empty 5f levels set the gap, that in r²SCAN can be far narrower than a hybrid functional's, and we haven't tested it against measurement."], "caution": "Some of these results are doubtful; see the notes after them.", "values": {"refractive_index_at_long_wavelengths": 2.11, "electronic_permittivity": 4.46, "refractive_index_at_589_nm": 2.18, "refractive_index_at_589_nm_by_polarisation": {"across c": 2.19, "along c": 2.16}, "birefringence_at_long_wavelengths": 0.028, "birefringence_at_589_nm": 0.03, "abbe_number": 21, "onset_of_direct_absorption_at_1_per_μm_eV": 3.44, "onset_above_band_gap_eV": 0.16, "onset_of_direct_absorption_at_10_per_μm_eV": 4.28, "direct_absorption_at_589_nm_per_μm": 0, "efficiency_of_an_ideal_solar_cell_0.5_μm_thick_by_direct_absorption_percent": 1.3}, "structure": {"cell": {"a": 5.302, "c": 4.839}, "sites": [["Bi", "1a", 0, 0, 0], ["Mg", "1c", "1/3", "2/3", 0], ["Pa", "1f", "2/3", "1/3", 0.5], ["O", "6l", 0.0052, 0.3341, 0.7627]], "relaxed_in": "r²SCAN", "starting_structure": "a calculated one from the Alexandria database"}, "ground_state": {"method": "r²SCAN", "program": "dft", "energy_above_hull_meV_per_atom": 69, "magnetic_order": "none"}, "notes_on_the_results": {"notes": ["Every transition is moved up by 1.09 eV, which makes the least direct gap 3.38 eV, as in HSE06. The band gap in HSE06 is 3.28 eV, and without phonons nothing is absorbed between the two.", "The transition across r²SCAN's least direct gap, at a point near k = (0.2, 0, 0), is weak: its Kane energy 2|p|²/m is 0.03 eV, as a mean over polarisations (0.02 across c and 0.05 along c). No transition at that point up to 3.0 eV higher has a mean Kane energy of 1 eV.", "Some polarisation reaches 1 per μm at 3.40 eV, and at 3.55 eV all of them do, a spread of 0.15 eV. By axis, it is first reached at 3.55 eV across c and 3.40 eV along c.", "Up to 10 eV, the mean ε₂, smoothed by 0.1 eV, has peaks of 4.3 at 5.7 eV, 4.8 at 7.2 eV and 5.7 at 7.9 eV.", "Spin–orbit coupling, which is left out, narrows the least direct gap by 0.10 eV, and may move the onsets by as much."]}, "run_times": {"this_property": ["HSE06 single point with band energies (9 atoms, 96 k-points, bands at 1 k-point): 21 s on 16 vCPUs (Intel Xeon).", "r²SCAN single point with independent-particle optics (9 atoms, 150 k-points, 76 bands, k·p interpolation between the k-points): 45 s on 4 vCPUs (Intel Xeon).", "r²SCAN single point with independent-particle optics (9 atoms, 150 k-points, 1 k-point for the optics, 26 empty bands): 19 s on 4 vCPUs (Intel Xeon).", "Together these used 9.9 vCPU-minutes."]}}